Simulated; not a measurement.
{"formula": "C13H20ClGaN2O2", "space_group": "P-1", "property": "band gap", "method": {"name": "HSE06, without phonons or spin–orbit coupling, but for the values that name the coupling", "program": "dft", "known_error": ""}, "notes": ["Coordinates of k are in the reciprocal axes of the conventional cell."], "values": {"band_gap_eV": 3.92, "gap_type": "direct", "valence_top_at": "zone-boundary point k = (0, 0.5, 0.5)", "conduction_bottom_at": "zone-boundary point k = (0, 0.5, 0.5)", "least_direct_gap_eV": 3.92, "band_gap_with_spin_orbit_eV": 3.92}, "structure": {"cell": {"a": 7.332, "b": 8.527, "c": 12.26, "alpha": 72.42, "beta": 75.76, "gamma": 76.01}, "sites": [["N", "2i", 0.0917, 0.2995, 0.1275], ["N", "2i", 0.145, 0.4287, 0.3018], ["H", "2i", 0.0738, 0.0483, 0.8395], ["H", "2i", 0.1075, 0.2522, 0.588], ["H", "2i", 0.0983, 0.6196, 0.0733], ["H", "2i", 0.1335, 0.9041, 0.3182], ["H", "2i", 0.1965, 1.0029, 0.409], ["H", "2i", 0.2192, 0.9412, 0.0469], ["H", "2i", 0.2354, 0.6603, 0.2243], ["H", "2i", 0.2753, 0.3922, 0.9724], ["H", "2i", 0.2954, 0.1317, 0.9643], ["H", "2i", 0.3432, 0.8183, 0.3812], ["H", "2i", 0.3442, 0.6135, 0.0255], ["H", "2i", 0.3408, 0.3961, 0.5273], ["H", "2i", 0.3726, 0.0261, 0.0969], ["H", "2i", 0.3628, 0.5518, 0.3929], ["H", "2i", 0.391, 0.2949, 0.0924], ["H", "2i", 0.4108, 0.0382, 0.7649], ["H", "2i", 0.4174, 0.4836, 0.216], ["H", "2i", 0.4204, 0.9783, 0.6377], ["H", "2i", 0.4421, 0.154, 0.2599], ["H", "2i", 0.4829, 0.3473, 0.3976], ["Ga", "2i", 0.0784, 0.6152, 0.7433], ["C", "2i", 0.0689, 0.2797, 0.5035], ["C", "2i", 0.0814, 0.1522, 0.1163], ["C", "2i", 0.0846, 0.7824, 0.5017], ["C", "2i", 0.0832, 0.9215, 0.8352], ["C", "2i", 0.1815, 0.3783, 0.4083], ["C", "2i", 0.1944, 0.8828, 0.395], ["C", "2i", 0.2382, 0.5457, 0.0892], ["C", "2i", 0.2513, 0.0565, 0.0524], ["C", "2i", 0.2577, 0.8404, 0.7856], ["C", "2i", 0.2599, 0.3764, 0.066], ["C", "2i", 0.2671, 0.5343, 0.2103], ["C", "2i", 0.3503, 0.4214, 0.4338], ["C", "2i", 0.4218, 0.9312, 0.7313], ["O", "2i", 0.1477, 0.7624, 0.596], ["O", "2i", 0.2882, 0.6876, 0.7801], ["Cl", "2i", 0.2478, 0.3545, 0.7635]], "relaxed_in": "r²SCAN+rVV10", "starting_structure": "a measured one from the Crystallography Open Database"}, "ground_state": {"method": "r²SCAN+rVV10", "program": "dft", "energy_above_hull_meV_per_atom": 148, "band_gap_eV": 3.14, "magnetic_order": "none"}, "notes_on_the_results": {"notes": ["The valence bands are as high at the zone-boundary point k = (0, 0.5, 0), to within 0.01 eV.", "Spin–orbit coupling doesn't change the gap in r²SCAN on this structure, and so is taken not to change HSE06's.", "The remaining notes are on the crystal's structure and ground state.", "Its volume ends 5% smaller than in the measured structure from which it began. The calculation leaves out thermal and zero-point expansion."]}, "run_times": {"this_property": ["HSE06 single point with band energies (78 atoms, 12 k-points, bands at 6 k-points): 47 s on 32 vCPUs (Intel Xeon).", "r²SCAN single point, 2 runs (78 atoms): 12 s (18 k-points) and 40 s (60 k-points) on 16 vCPUs (Intel Xeon).", "r²SCAN single point with band energies, 3 runs (78 atoms, 18 k-points): from 31 s (bands at 45 k-points) to 78 s (bands at 95 k-points) on 16 vCPUs (Intel Xeon), summing to 2.4 min.", "r²SCAN+SOC single point with band energies (78 atoms, 18 k-points, with a search for the band edges over many further k-points): 29 s on 16 vCPUs (AMD EPYC).", "Together these used 85 vCPU-minutes.", "Of these, the runs added for a study of the band edges with spin–orbit coupling (methods run: r²SCAN, r²SCAN+SOC) used 60 vCPU-minutes.", "A calculation may also rest on runs that weren't added for it."]}}